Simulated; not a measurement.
{"formula": "Ba3SbN", "space_group": "P6_3/mmc", "property": "point defect", "of": {"defect": "Tm on Ba's site"}, "method": {"name": "HSE06 supercell at one k-point, with the atoms held where r²SCAN+rVV10 left them after a search in PBEsol, and corrected for its size, with the 4f electrons of Tm held in the core, as many as Tm³⁺ has", "program": "VASP 6.6.1, with our DFT code for the band gap and the permittivities, and pydefect 0.10.1 for the correction", "known_error": "This sort of defect wasn't checked systematically, but donors' levels deeper than 0.1 eV were 0.3 eV from measured ones on average, and anion vacancies' 0.5 eV; any level at which the 4f shell of Tm gains or loses an electron is missing, and so is any charge that needs one."}, "notes": ["Charges from +1 to −1 were calculated, in a supercell of 50 atoms whose images lie 10.0 Å apart. There, at one mean-value k-point, away from Γ, VASP relaxed nine defect structures with PBEsol, and then, with r²SCAN+rVV10, the best at each charge that the defect held. A relaxation stops, often at its first step in the second functional, once it is predicted to gain under 4 meV more in the first or 8 meV in the second, and that gain is counted. One that runs out of steps may have up to 50 meV left. The size correction (after Kumagai and Oba) uses a static permittivity of 25 to 49 by axis.", "Only the nearest neighbours are listed, so longer bonds may be left out.", "A shallow level's depth isn't the hybrid's own, since the model takes its mass and permittivity from the study in r²SCAN.", "The remaining notes are on the crystal's structure and ground state.", "Without spin–orbit coupling, a narrow gap in r²SCAN+rVV10 of a compound of Sb, Te, Hg or Tl can be too wide as well as too narrow."], "caution": "Some of these results are doubtful; see the notes after them.", "structure": {"cell": {"a": 7.529, "c": 6.627}, "sites": [["Ba", "6h", 0.8396, 0.6792, 0.25], ["Sb", "2c", "1/3", "2/3", 0.25], ["N", "2a", 0, 0, 0]], "relaxed_in": "r²SCAN+rVV10", "starting_structure": "a calculated one from the Materials Project"}, "values": {"host_band_gap_eV": 1.43, "stable_charges": [1, 0], "transition_levels": [{"charges": "+1/0", "above_valence_band_eV": 1.43, "below_conduction_band_eV": 0.0, "kind": "shallow donor"}]}, "ground_state": {"method": "r²SCAN+rVV10", "program": "our DFT code", "energy_above_hull_meV_per_atom": 0, "magnetic_order": "none"}, "notes_on_the_results": {"notes": ["VASP then ran HSE06 on two of the defect's structures and on the perfect cell, with the atoms held. Those are the states that were stable in r²SCAN or might become so, and the hybrid hasn't tested any other charge. The valence-band top is the perfect cell's highest level, moved by r²SCAN's step from its k-point to the true top, and the gap of 1.4 eV is HSE06's by our DFT code. These values leave out spin–orbit coupling, which narrows the ground state's gap by 0.09 eV.", "As the Fermi level rises through the gap, the defect's charge goes from +1 to 0. (+1/0) is shallow: no deeper state of its electron was found, and a hydrogen-like model with a calculated band mass of 0.36 free-electron masses binds it by under 0.01 eV. No negative state was found to be stable in the gap.", "Counting from the valence-band top, the study from r²SCAN+rVV10's energies, in the same gap, has (+1/0) shallow, under 0.01 eV from the conduction-band bottom by a hydrogen-like model.", "At a charge of +1, it has 2 N at 2.12 Å, where Ba had 2 N at 2.67 Å, and lies 0.5 Å off the site.", "In HSE06 some of the charge is in a band at a charge of 0, so that state is left out.", "The 4f electrons of Tm are held in the core, so any band edge, level or trapping that they would bring is left out. At a charge of −1 the extra electrons spread widely from each of the search's usual starting structures that settled in PBEsol, whose conduction band lies too low. So three distorted starting structures were relaxed again at a k-point where that band lies 0.32 eV higher. None gave a settled structure with those electrons localised in the gap. A DX centre isn't ruled out.", "These further numbers aren't settled. A state at a charge of 0 isn't counted, since some of the charge is in a band. If it is counted, then by HSE06's own states, at +1 and 0, (+1/0) lies 0.02 eV inside the conduction band. The energy of so spread an electron depends on the cell. At its one k-point, the perfect crystal's lowest empty level lies 0.23 eV above the conduction-band bottom, and the electron gains up to 0.08 eV by exchange with itself.", "The remaining notes are on the crystal's structure and ground state.", "Learned potentials relaxed some other structures of this formula and put them higher, and DFT didn't calculate them, so one may still be lower."]}, "run_times": {"this_property": ["Our DFT code, r²SCAN single point, 2 runs (10 atoms): 8 s (36 k-points) and 11 s (150 k-points) on 4 vCPUs.", "Our DFT code, r²SCAN single point with band energies, 2 runs (10 atoms, 36 k-points): 10 s (bands at 3 k-points) and 16 s (bands at 40 k-points) on 4 vCPUs (AMD EPYC).", "Our DFT code, HSE06 single point with band energies (10 atoms, 4×4×4 k-mesh, bands at 2 k-points): 89 s on 16 vCPUs (AMD EPYC).", "Our DFT code, r²SCAN single point with band energies (10 atoms, 80 k-points, bands at 4 k-points): 9 s on 4 vCPUs (AMD EPYC).", "Our DFT code, r²SCAN DFPT Γ-point phonons, permittivity and Born charges with their ground state (10 atoms, 80 k-points, 252-point k-mesh for the density and further k-points of its own for the field's response): 62 s on 16 vCPUs (AMD EPYC).", "pydefect, finite-size charge corrections, 9 runs: 2 s each on 4 vCPUs (AMD EPYC), summing to 18 s.", "Its runs, timed or not, include those on the perfect crystal, and the semilocal search for the defect's structures."]}}